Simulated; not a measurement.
{"formula": "CsCeS2F", "space_group": "P2_1/m", "property": "band gap under pressure", "method": {"name": "r²SCAN+rVV10, from cells of slightly less and more volume with the shape and atoms relaxed, at 0 K", "program": "dft", "known_error": "In our tests of r²SCAN on nine mostly stiff crystals without moments, the gap's dE/d ln V was on average 1.0 eV from the measured one and its dE/dP 7 meV per GPa, though a soft crystal's error per GPa can be many times that."}, "notes": ["The remaining notes are on the crystal's structure and ground state.", "The gap in r²SCAN+rVV10 is typically 20 to 30% too narrow, by our tests."], "caution": "Some of these results are doubtful; see the notes after them.", "structure": {"cell": {"a": 8.186, "b": 4.132, "c": 9.173, "beta": 106.51}, "sites": [["Cs", "2e", 0.2055, 0.25, 0.3073], ["Ce", "2e", 0.3223, 0.25, 0.8264], ["S", "2e", 0.6618, 0.25, 0.3561], ["S", "2e", 0.6716, 0.25, 0.9695], ["F", "2e", 0.0512, 0.25, 0.7681]], "relaxed_in": "r²SCAN+rVV10", "starting_structure": "a calculated one from the Alexandria database"}, "values": {"gap_slope_with_pressure_meV_per_GPa": 29.0, "gap_slope_with_log_volume_eV": -0.75, "least_direct_gap_slope_with_log_volume_eV": -0.74, "hydrostatic_bulk_modulus_GPa": 26.0}, "ground_state": {"method": "r²SCAN+rVV10", "program": "dft", "energy_above_hull_meV_per_atom": 56, "band_gap_eV": 1.47, "magnetic_order": "none"}, "notes_on_the_results": {"notes": ["With 2% less and more volume (steps of 0.02 in ln V), and the shape and atoms relaxed, the pressure changes by +0.54 and −0.50 GPa, which is a bulk modulus of 26.0 GPa. Each 1% of volume changes a by 0.44%, b by 0.11% and c by 0.56%, and the angles too.", "The r²SCAN+rVV10 gap changes by +16 meV when squeezed and by −14 meV when stretched, so dE/d ln V is −0.75 eV and dE/dP is 29.0 meV per GPa.", "The gap stays direct, so the least direct gap has nearly the same slope.", "A slope of under 1 eV in the volume is within the method's error, so even its sign is unsure."]}, "run_times": {"this_property": ["r²SCAN+rVV10 relaxation in a fixed cell, 9 runs (10 atoms, 144 k-points): from 9 s (1 step) to 42 s (7 steps) on 16 vCPUs (Intel Xeon), summing to 3.3 min.", "r²SCAN+rVV10 single point with band energies, 3 runs (10 atoms, 36 k-points, bands at 61 k-points): 5 to 10 s each on 16 vCPUs, summing to 23 s.", "Together these used 59 vCPU-minutes."]}}